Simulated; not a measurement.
{"property": "binding of a point defect to a dislocation", "host": "GaAs", "host_structure": "zinc-blende", "dislocation": "90° Shockley partial", "burgers_vector": "1/6⟨112⟩, 2.31 Å long", "line": "⟨110⟩", "glide_plane": "{111}", "core": "As core", "form": "glide set, with the double-period reconstruction", "defect": "Mg in place of Ga", "series": ["Substitutes for Ga, and its vacancy, at the 90° Shockley partial (As core; double period) in GaAs, by defect", "Mg in place of Ga at the dislocations of GaAs, by dislocation"], "definition": "The defect's energy in the perfect crystal less that at its best place found at the core, each over the same cell without it, so that a positive value means attraction. The defect is defined by the atoms added and removed, and may take any shape. The main value has the Fermi level at the middle of each method's own gap, and on each side the charge that HSE06 makes stable there, among those found. The cores' own bands keep their filling.", "cell": "A periodic cell of 576 atoms, 16.0 Å long along the line, has two straight dislocations of opposite sign, joined by a ribbon of intrinsic stacking fault. Each lies 20 Å from the nearest other, and the cell was strained to cancel its mean stress, except along the line. The two cores are chemically unlike, and can carry opposite charges, which shifts each one's electrostatic potential. One dislocation takes the defect.", "method": "Plane-wave PAW DFT in our DFT code, at 0 K, with no vibrations or spin–orbit coupling. Every run has a cutoff of 330 eV (the middle of its fade, and below the program's default for many elements), with our DFT code's larger frozen core for As, and Gaussian smearing of 0.01 eV. r²SCAN relaxed the structures, at its own lattice. The values in HSE06 and a dielectric-dependent r²SCAN hybrid (8.6% exact exchange, which is 1/ε∞ in r²SCAN) are single points on those. Each supercell's energy follows our DFT code's search for lower electronic states, magnetic ones included. The reference is a perfect supercell of 576 atoms with the same length along the line. Forces are under 0.02 eV/Å, at the k-point (¼, ¼, ¼). Charged cells have Kumagai and Oba's correction, with r²SCAN's static permittivity (a mean of 13.7), and the two cells are aligned by the potential at the atoms farthest from the cores. A charge counts only where our own test finds its carriers bound to the defect, and not spread through the cell or along a core. A carrier that only a hybrid's own relaxation would trap is missed.", "search": "At the core the learned potential PET-MAD made 65 relaxations, from unlike sites and from random leaps. At each charge of the main search another learned potential relaxed 45 starts. DFT relaxed 26 structures: the lowest of those and some sites picked for their strain or bonding, and at other charges its own lowest and some with a bond opened. The perfect crystal was searched likewise, with 3 in DFT.", "known_errors": "This kind of calculation missed its small check against measurements. In Si, r²SCAN binds neutral O 44% and neutral B 90% more strongly than measured, and neutral Au 53% more weakly, though measurements average over sites. A weaker check of sites, mostly against images of nitride alloys, passed with 9 of 10: in eight cases in GaN, AlN and diamond (four from one experiment) r²SCAN puts the solute on the observed side of the core, as its size alone would, and in GaN it picks the dislocation that gathers more Al, but not the one that gathers more Mg. Binding energies in other hosts, and the charge levels, are unchecked. In 15 repeats, a cell with 1.8 times the atoms changed r²SCAN's binding by 0.025 eV (3%) on average, and by up to 0.08 eV (20%) for a charged dopant in GaAs. In 5, a longer line changed it by 0.016 eV (1%) on average. In 29 random cases, two searches from different seeds, one twice as wide and neither with exchanges of atoms, gave main values within 0.05 eV in 25. For a vacancy and an interstitial in SiC they differed by 0.6 and 0.7 eV (19 and 66%). In 6 cases the energy at some charge differed by over 0.1 eV, so the other charges and the levels are less sure. On 67 bindings in 14 semiconductors, r²SCAN in VASP differed by 0.024 eV (2%) on average, and at most by 0.18 eV (43%), for Cu in InP. That leaves out five in which VASP ended in another spin state, and those in which it gave no value. In 58 tests of r²SCAN, PBEsol and RPBE on small cells, these settings gave forces within 0.5% of those at 600 eV with the default cores.", "doubts": ["A charged defect's binding here includes the electrostatic potential of a charged line, which depends on the distance to the other core, and in a real crystal on its screening."], "charge": {"at_the_core": -1, "in_the_perfect_crystal": -1}, "binding_energy_eV": {"r²SCAN": 0.74, "HSE06": 0.79, "dielectric-dependent r²SCAN hybrid": 0.78}, "agreement": "All find attraction. They span 0.05 eV, or 6% of their mean size.", "by_charge": {"+1": {"r²SCAN at the core": "leaves holes in a band", "r²SCAN in the perfect crystal": "leaves holes in a band"}, "0": {"r²SCAN at the core": "leaves holes in a band", "r²SCAN in the perfect crystal": "leaves holes in a band"}, "−1": {"r²SCAN at the core": "4 As at 2.56–2.61 Å, 0.0 μB", "r²SCAN in the perfect crystal": "4 As at 2.54 Å, 0.0 μB", "binding_eV": {"r²SCAN": 0.74, "HSE06": 0.79}}, "−2": {"r²SCAN at the core": "4 As at 2.56–2.64 Å, 1.0 μB, but not stable while the clean core is neutral, so the core itself may hold these carriers", "r²SCAN in the perfect crystal": "not calculated"}, "−3": {"r²SCAN at the core": "5 As at 2.51–2.91 Å, 0.0 μB, but not stable while the clean core is neutral, so the core itself may hold these carriers", "r²SCAN in the perfect crystal": "not calculated"}}, "charge_levels": {"about": "Transitions between the charges that count, in eV above the perfect crystal's valence edge, so with no shallow, hydrogen-like ones. HSE06 has only the charges that r²SCAN makes stable in or near its gap, at the core or in the crystal. The core's are given only within the window in which the clean core stays neutral, as judged by the clean array's bands and by opening a bond to trap two carriers. Here it's narrowed by a deeper trap, which separate runs found by relaxing a guest's charged form without the guest.", "r²SCAN": {"crystal's_gap": 0.96, "in_the_perfect_crystal": "none found", "window": [0.2, 0.51], "at_the_core": "none found", "binding_eV_with_the_Fermi_level_at_the_window's_ends": [0.74, 0.74]}, "HSE06": {"crystal's_gap": 1.36, "in_the_perfect_crystal": "none found", "window": [0.25, 0.78], "at_the_core": "none found", "binding_eV_with_the_Fermi_level_at_the_window's_ends": [0.79, 0.79]}}, "by_place": {"about": "r²SCAN's binding at each unlike place that it relaxed, with the charge −1 there and in the perfect crystal.", "columns": ["x from the core's middle (Å)", "y", "the clean site's volume (% over the crystal's)", "nearest atoms", "binding (eV)"], "rows": [[-0.5, 0.6, 3.0, "4 As at 2.56–2.61 Å", 0.74], [1.0, 0.6, 3.0, "4 As at 2.55–2.60 Å", 0.7], [2.5, 3.6, 6.0, "4 As at 2.56–2.64 Å", 0.7], [4.1, 0.5, 5.8, "4 As at 2.51–2.62 Å", 0.68], [-0.3, 0.5, 3.0, "4 As at 2.53–2.66 Å", 0.41], [-11.3, -9.4, 0.1, "4 As at 2.53–2.54 Å", 0.01, "between the dislocations"], [-2.1, -6.3, -3.8, "4 As at 2.50 Å", -0.09]]}, "structures_in_r²SCAN": {"about": "Of the main states. Atoms are given in Å from the guest, with z along the line, and at the core y normal to {111}. The crystal's nearest neighbours are 2.45 Å apart. A Löwdin charge depends on its basis, and suits only a comparison of the two places.", "clean_core": {"period_ang": 8.02, "in_8.02_ang_of_line": {"rings_of_3_4_5_or_7_atoms": {"5": 4, "7": 8}, "atoms_without_their_four_usual_neighbours": {"As bonded to 1 As and 3 Ga": 4}}, "shortest_and_longest_bonds_ang": {"Ga–As": [2.39, 2.58], "As–As": [2.51, 2.51]}, "least_and_greatest_bond_angle_deg": [94, 133]}, "at_the_core": {"ang_from_the_core's_middle": 0.8, "side": "away from the extra half-plane (stretched)", "clean_site's_Voronoi_volume_percent_over_the_crystal's": 3.0, "clean_site's_neighbours": {"As": 4}, "electron's_potential_energy_at_the_clean_site_over_the_far_atoms'_eV": -0.47, "nearest_atoms": "4 As at 2.56–2.61 Å", "ang_off_its_site": 0.15, "host_atoms_that_moved_over_0.3_bonds": 0, "Lowdin_charge_e": 1.43, "moment_added_to_the_cell_muB": 0.0, "charge_correction_eV": 0.05, "atoms": ["Mg 0.00 0.00 0.00", "As 1.34 -1.08 -1.89", "As -2.27 -1.03 -0.62", "As 0.76 2.40 -0.48", "As 0.02 -1.13 2.36", "Ga -0.42 3.16 1.51", "Ga -3.41 -0.11 1.30", "As 3.64 -1.09 -0.88", "Ga 0.57 -3.49 1.72", "As -2.86 2.33 1.43", "Ga -0.42 3.18 -2.49", "As -2.28 -1.12 3.22", "Ga -3.17 -0.09 -2.64", "Ga 1.47 -0.05 3.94", "Ga 0.82 -3.45 -2.37", "Ga -2.63 -3.42 -0.57", "As 0.86 2.35 3.57", "Ga 1.51 -0.05 -4.14"]}, "in_the_perfect_crystal": {"nearest_atoms": "4 As at 2.54 Å", "ang_off_its_site": 0.0, "host_atoms_that_moved_over_0.3_bonds": 0, "Lowdin_charge_e": 1.43, "moment_added_to_the_cell_muB": 0.0, "charge_correction_eV": 0.05, "atoms": ["Mg 0.00 0.00 0.00", "As 1.20 -0.85 2.07", "As 1.20 -0.85 -2.07", "As -2.39 -0.85 0.00", "As 0.00 2.54 0.00", "Ga 0.03 -0.02 -4.01", "Ga 0.03 -0.02 4.01", "Ga -3.49 -0.02 -1.99", "Ga -1.14 3.30 -1.99", "Ga -3.49 -0.02 1.99", "Ga -1.14 3.30 1.99", "Ga -2.35 -3.27 0.00", "Ga 2.30 3.30 0.00", "Ga 3.47 -0.02 -2.03", "Ga 3.47 -0.02 2.03", "Ga 1.18 -3.27 -2.03", "Ga 1.18 -3.27 2.03"]}}, "run_times": ["r²SCAN relaxation of the host alone in the dipole's cell, with a search for lower electronic states, in our DFT code (576 atoms): 49 s on one H100.", "a search of a defect's sites and shapes, with the learned potential PET-MAD, 2 runs (576 atoms): 307 to 333 s each on 16 vCPUs (AMD EPYC).", "r²SCAN relaxation of the defect in the dipole's cell, with a search for lower electronic states, in our DFT code, 15 runs (576 atoms): 44 to 102 s each on one H200.", "r²SCAN relaxation of the defect in the dipole's cell, with a search for lower electronic states, in our DFT code, 11 runs (576 atoms): 47 to 88 s each on one H100.", "relaxations with a learned potential, and not DFT, 8 runs (576 atoms): 4 to 11 s each on one shared H100.", "r²SCAN relaxation of the host after the guest has left, in the dipole's cell, with a search for lower electronic states, in our DFT code (576 atoms): 74 s on one H100.", "HSE06 single point of the defect in the dipole's cell, with a search for lower electronic states, in our DFT code, 2 runs (576 atoms): 113 to 115 s each on one H100.", "HSE06 single point of the host alone in the dipole's cell, with a search for lower electronic states, in our DFT code (576 atoms): 87 s on one H200.", "HSE06 single point of the defect in the dipole's cell, with a search for lower electronic states, in our DFT code (576 atoms): 114 s on one H200.", "r²SCAN relaxation of carriers that the clean core traps, in the dipole's cell, with a search for lower electronic states, in our DFT code, 2 runs (576 atoms): 57 to 72 s each on one H200.", "HSE06 single point of carriers that the clean core traps, in the dipole's cell, with a search for lower electronic states, in our DFT code (576 atoms): 92 s on one H200.", "dielectric-dependent r²SCAN hybrid single point of the defect in the dipole's cell, with a search for lower electronic states, in our DFT code (576 atoms): 119 s on one H200.", "dielectric-dependent r²SCAN hybrid single point of the host alone in the dipole's cell, with a search for lower electronic states, in our DFT code (576 atoms): 120 s on one H200.", "r²SCAN relaxation of the host alone in the perfect supercell, with a search for lower electronic states, in our DFT code (576 atoms): 41 s on one H100.", "r²SCAN relaxation of the defect in the perfect supercell, with a search for lower electronic states, in our DFT code, 2 runs (576 atoms): 45 to 92 s each on one H200.", "r²SCAN relaxation of the defect in the perfect supercell, with a search for lower electronic states, in our DFT code (576 atoms): 62 s on one H100.", "HSE06 single point of the defect in the perfect supercell, with a search for lower electronic states, in our DFT code (576 atoms): 100 s on one H200.", "HSE06 single point of the host alone in the perfect supercell, with a search for lower electronic states, in our DFT code (576 atoms): 87 s on one H200.", "dielectric-dependent r²SCAN hybrid single point of the defect in the perfect supercell, with a search for lower electronic states, in our DFT code (576 atoms): 122 s on one H200.", "dielectric-dependent r²SCAN hybrid single point of the host alone in the perfect supercell, with a search for lower electronic states, in our DFT code (576 atoms): 114 s on one H200."]}